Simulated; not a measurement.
{"formula": "SmSBr", "space_group": "Pmmn", "property": "refractive index and optical absorption", "method": {"name": "r²SCAN+rVV10 by independent particles, moved to HSE06's gap, without excitons, local fields, phonons or spin–orbit coupling", "program": "our DFT code", "known_error": "We have no test with 4f electrons held in the core, and in our tests on 54 other crystals with direct gaps over 1.2 eV, it missed the refractive index measured below the gap by 3% on average."}, "notes": ["Local fields would lower the index and the absorption most for light polarised perpendicular to its layers. In our tests on four layered semiconductors, that index less the one within the layers was 0.2 to 0.6 too high, so a large birefringence may be half the real one, and a small one many times too small or of the wrong sign. The 4f electrons of Sm are held in the core, so every transition from or to them is missing, and the real crystal can absorb light below these onsets.", "The onsets share the error of HSE06's gap. In our tests on six semiconductors with 4f electrons in the core, HSE06's gap was narrower than the measured one, mostly an edge of absorption, by 0.35 eV on average and by up to 0.6.", "The remaining notes are on the crystal's structure and ground state.", "Sm is calculated as trivalent, with its 4f electrons held in the core, so their moment and levels are left out. Its PAW file is pslibrary's, regenerated with an added f projector that was set by agreement with VASP.", "Sm's empty 4f level may really lie below the conduction band, and narrow the gap.", "The gap in r²SCAN+rVV10 is usually too narrow, unless a real 4f level lies inside it."], "caution": "The crystal's structure or ground state is in some doubt; see the notes after the results.", "values": {"refractive_index_at_long_wavelengths": 2.14, "electronic_permittivity": 4.57, "refractive_index_at_589_nm": 2.23, "refractive_index_at_589_nm_by_polarisation": {"along a": 2.25, "along b": 2.3, "along c": 2.14}, "birefringence_at_long_wavelengths": 0.127, "birefringence_at_589_nm": 0.167, "abbe_number": 17, "onset_of_direct_absorption_at_1_per_μm_eV": 3.95, "onset_above_band_gap_eV": 0.26, "onset_of_direct_absorption_at_10_per_μm_eV": 4.23, "direct_absorption_at_589_nm_per_μm": 0, "efficiency_of_an_ideal_solar_cell_0.5_μm_thick_by_direct_absorption_percent": 0.1}, "structure": {"origin_choice": 2, "cell": {"a": 4.197, "b": 5.446, "c": 7.956}, "sites": [["Sm", "2a", 0.25, 0.25, 0.1495], ["S", "2b", 0.25, 0.75, 0.0839], ["Br", "2b", 0.25, 0.75, 0.6039]], "relaxed_in": "r²SCAN+rVV10", "starting_structure": "a calculated one from the Open Quantum Materials Database"}, "ground_state": {"method": "r²SCAN+rVV10", "program": "our DFT code", "energy_above_hull_meV_per_atom": 48, "magnetic_order_without_4f_moments": "none"}, "notes_on_the_results": {"notes": ["Every transition is moved up by 0.61 eV, which makes the least direct gap 3.69 eV, as in HSE06. That is also its band gap.", "The transition across r²SCAN+rVV10's least direct gap, at Γ, is forbidden or nearly so: its Kane energy 2|p|²/m is under 0.01 eV. The first transition at that point whose mean Kane energy is 1 eV or more lies 0.29 eV higher.", "Some polarisation reaches 1 per μm at 3.93 eV, and at 4.24 eV all of them do, a spread of 0.31 eV. By axis, it is first reached at 3.93 eV along a, 4.06 eV along b and 4.24 eV along c.", "Up to 11 eV, the mean ε₂, smoothed by 0.1 eV, has peaks of 6.0 at 5.0 eV, 5.4 at 6.3 eV and 7.8 at 8.0 eV.", "The remaining notes are on the crystal's structure and ground state.", "The crystal's relaxation moved far from the starting structure.", "The crystal lies 48 meV per atom above another structure of this formula, one from the Materials Project in space group P2_1/c."]}, "run_times": {"this_property": ["Our DFT code, HSE06 single point with band energies (6 atoms, 32 k-points, bands at 2 k-points): 30 s on 16 vCPUs (Intel Xeon).", "Our DFT code, r²SCAN+rVV10 single point with independent-particle optics (6 atoms, 96 k-points, 48-point k-mesh for the optics, 67 bands, k·p interpolation between the k-points): 62 s on 4 vCPUs (Intel Xeon).", "Our DFT code, r²SCAN+rVV10 single point with independent-particle optics (6 atoms, 96 k-points, 1 k-point for the optics, 24 empty bands): 25 s on 4 vCPUs (Intel Xeon).", "Together these used 14 vCPU-minutes."]}}